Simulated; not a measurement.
{"formula": "Sr3AlAs3", "space_group": "Cmce", "property": "Seebeck coefficient against doping and temperature", "of": {"carriers": "electrons"}, "method": {"name": "Boltzmann equation at a constant relaxation time, on HSE06's bands with spin–orbit coupling, as our own script fitted them to its levels and r²SCAN's", "program": "The DFT code and BoltzTraP2 26.3.1", "known_error": "In our only tests with gaps over 1 eV in r²SCAN, on three oxides and TiCoSb, whose gaps reach 2.2 eV, it fell short of all 14 measured coefficients, typically by a third. Our checks add no k-points between the lines that a note describes, so a value can occasionally be off by several times what they show, above all where many bands cross near an edge, as in a supercell."}, "notes": ["Each mass is that of one parabolic band with as many electrons and the same conductivity or Seebeck coefficient.", "The values without an axis are for grains of all orientations side by side.", "While one sign of carrier conducts, the coefficient depends on how the relaxation time changes with energy, and not on its length. The second set of values has scattering in proportion to the density of states, which in doped crystals missed measurements by more, nearly always falling short, and sometimes had the wrong sign.", "Doping only moves the Fermi level in the static crystal's bands, which is crude at 10²¹ per cm³. Phonon drag and polarons are left out, and whether the crystal can be so doped or so heated isn't calculated.", "The remaining notes are on the crystal's structure and ground state.", "The gap in r²SCAN+rVV10 is typically 20 to 30% too narrow, by our tests."], "caution": "The crystal's structure or ground state is in some doubt; see the notes after the results.", "structure": {"cell": {"a": 19.129, "b": 6.564, "c": 12.688}, "sites": [["Sr", "8f", 0, 0.174, 0.1512], ["Sr", "16g", 0.1769, 0.1877, 0.8687], ["Al", "8d", 0.4153, 0, 0], ["As", "8f", 0, 0.2096, 0.3976], ["As", "16g", 0.1586, 0.2042, 0.6201]], "relaxed_in": "r²SCAN+rVV10", "starting_structure": "a measured one from the Crystallography Open Database"}, "values": {"net_doping_per_cm3": [1e+18, 1e+19, 1e+20, 1e+21], "seebeck_coefficient_microvolt_per_K": {"300 K": [-413, -222, -76, -35], "600 K": [-512, -317, -148, -64], "900 K": [-584, -387, -208, -88]}, "seebeck_coefficient_with_scattering_by_density_of_states_microvolt_per_K": {"300 K": [-363, -175, -36, -18], "600 K": [-448, -253, -79, -27], "900 K": [-502, -305, -122, -34]}, "seebeck_coefficient_by_axis_microvolt_per_K": {"a": {"300 K": [-410, -218, -65, -46], "600 K": [-497, -301, -126, -75], "900 K": [-563, -366, -187, -97]}, "b": {"300 K": [-417, -226, -80, -31], "600 K": [-517, -322, -150, -63], "900 K": [-586, -390, -208, -93]}, "c": {"300 K": [-412, -221, -79, -34], "600 K": [-517, -323, -157, -60], "900 K": [-592, -396, -216, -80]}}, "conductivity_over_relaxation_time_1e18_per_ohm_m_s": {"300 K": [0.051, 0.5, 4.4, 29], "600 K": [0.045, 0.45, 4.1, 29], "900 K": [0.04, 0.4, 3.7, 28]}, "conductivity_over_relaxation_time_by_axis_1e18_per_ohm_m_s": {"a": {"300 K": [0.039, 0.38, 3.2, 15], "600 K": [0.032, 0.32, 2.7, 15], "900 K": [0.026, 0.26, 2.3, 15]}, "b": {"300 K": [0.051, 0.5, 4.7, 29], "600 K": [0.047, 0.47, 4.4, 29], "900 K": [0.042, 0.42, 4.0, 29]}, "c": {"300 K": [0.063, 0.62, 5.5, 44], "600 K": [0.057, 0.56, 5.2, 42], "900 K": [0.052, 0.52, 4.9, 40]}}, "undoped_seebeck_coefficient_microvolt_per_K": {"900 K": -411}, "undoped_seebeck_coefficient_with_scattering_by_density_of_states_microvolt_per_K": {"900 K": -750}, "undoped_seebeck_coefficient_by_axis_microvolt_per_K": {"a": {"900 K": -438}, "b": {"900 K": -411}, "c": {"900 K": -399}}, "undoped_conductivity_over_relaxation_time_1e18_per_ohm_m_s": {"900 K": 0.00044}, "undoped_conductivity_over_relaxation_time_by_axis_1e18_per_ohm_m_s": {"a": {"900 K": 0.00028}, "b": {"900 K": 0.00046}, "c": {"900 K": 0.00057}}, "undoped_carriers_of_each_sign_per_cm3": {"900 K": 7800000000000000.0}, "fermi_level_above_the_conduction_band_bottom_eV": {"300 K": [-0.06, 0.01, 0.13, 0.41], "600 K": [-0.18, -0.05, 0.11, 0.4], "900 K": [-0.32, -0.14, 0.06, 0.39]}, "conductivity_mass_in_electron_masses": {"300 K": [0.56, 0.56, 0.63, 0.96], "600 K": [0.62, 0.63, 0.69, 0.97], "900 K": [0.7, 0.71, 0.76, 1.0]}, "seebeck_mass_in_electron_masses": {"300 K": [0.54, 0.54, 0.57, 1.2], "600 K": [0.58, 0.58, 0.64, 1.1], "900 K": [0.67, 0.68, 0.74, 1.0]}, "highest_power_factor_over_relaxation_time_1e10_W_per_m_K2_s": {"300 K": 3.7, "600 K": 12, "900 K": 23}, "doping_at_that_power_factor_per_cm3": {"300 K": 8e+20, "600 K": 7e+20, "900 K": 7e+20}, "seebeck_coefficient_at_that_power_factor_microvolt_per_K": {"300 K": -39, "600 K": -75, "900 K": -107}, "with_a_coefficient_of_at_least_100_microvolt_per_K": {"highest_power_factor_over_relaxation_time_1e10_W_per_m_K2_s": {"300 K": 2.9, "600 K": 10}, "doping_at_that_power_factor_per_cm3": {"300 K": 3e+19, "600 K": 3e+20}, "seebeck_coefficient_at_that_power_factor_microvolt_per_K": {"300 K": -136, "600 K": -101}}, "gap_of_these_bands_eV": 1.52}, "ground_state": {"method": "r²SCAN+rVV10", "program": "dft", "energy_above_hull_meV_per_atom": 0, "magnetic_order": "none"}, "notes_on_the_results": {"notes": ["The bands are r²SCAN's, corrected by a fit to HSE06's own levels at 34 k-points. Near the edges the fit misses a point that is left out of it by about 3 meV, on average.", "The bands have a gap of 1.52 eV, against a gap of 1.25 eV in r²SCAN with spin–orbit coupling.", "The sums count the calculated bands' states within 1.2 eV of the band edges, with BoltzTraP2's limit on the Fermi function's argument (fd._FD_XMAX) set to 60. For the second set, our script finds the mean squared velocity at each energy in bins of 0.005 meV, on up to eight randomly shifted k-meshes.", "BoltzTraP2 interpolated the bands from 441 k-points that symmetry leaves distinct, and misses further points near the edges by about 1 meV. The crystal's lattice planes lie up to 12.7 Å apart, so each k-point near a band edge was put on a line of 16 across the zone, at right angles to those planes. As a check, the sums were repeated with lines of half as many, and with a Fourier series that is smoother from one line to the next, each time with other random shifts. That changes the given tables of Seebeck coefficients and conductivities by 3% or less, with a coefficient's size taken as at least 86 μV/K and at most 500.", "The undoped values hang on the gap, and the coefficient above all on the assumption that electrons and holes have the same relaxation time. At 900 K they hold only for a perfect crystal, since a real one's defects can outnumber so few carriers. At 300 and 600 K so few carriers cross the gap that they aren't given.", "The highest power factor is sought among the dopings of 10¹⁷ to 10²¹ per cm³ that give the coefficient the carriers' own sign, and leave the Fermi level within 0.5 eV of the gap. At 300 and 600 K its coefficient is under 100 μV/K in size, so the carriers' own conduction of heat would leave a poor thermoelectric.", "The remaining notes are on the crystal's structure and ground state.", "Learned potentials relaxed some other structures of this formula and put them higher, and DFT didn't calculate them, so one may still be lower."]}, "run_times": {"this_property": ["r²SCAN single point (28 atoms, 12 k-points): 18 s on 4 vCPUs (AMD EPYC).", "r²SCAN single point (28 atoms, 48 k-points): 16 s on 16 vCPUs (AMD EPYC).", "r²SCAN single point with band energies (28 atoms, 12 k-points, bands at 31 k-points): 17 s on 16 vCPUs (AMD EPYC).", "r²SCAN single point with band energies (28 atoms, 12 k-points, bands at 4 k-points): 22 s on 4 vCPUs (AMD EPYC).", "r²SCAN+SOC single point with band energies, 7 runs (28 atoms, 12 k-points): from 12 s (bands at 2 k-points) to 2.5 min (bands at 29 k-points) on 16 vCPUs, summing to 7.1 min.", "Gaussian-process model of a hybrid's correction to the bands, 3 runs: 1 s each on 4 vCPUs (Intel Xeon), summing to 3 s.", "HSE06+SOC single point with band energies, 5 runs (28 atoms, 6 k-points, bands at 6 k-points, light settings): 3.5 to 8.1 min each on 32 vCPUs (Intel Xeon), summing to 29 min.", "r²SCAN+SOC single point with band energies, 8 runs (28 atoms, 12 k-points): from 2.3 min (bands at 45 k-points) to 6.4 min (bands at 44 k-points) on 16 vCPUs (Intel Xeon), summing to 34 min.", "BoltzTraP2, band interpolation and Boltzmann transport, 3 runs (28 atoms, 21 bands): from 8 s (233 irreducible k-points) to 13 s (441 irreducible k-points) on 4 vCPUs (AMD EPYC), summing to 34 s.", "Together these used 27 vCPU-hours."]}}